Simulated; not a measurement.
{"formula": "ZnCoO3", "space_group": "C2/c", "property": "altermagnetism and spin splitting", "method": {"name": "r²SCAN+U (U = 2.3 eV on Co)", "program": "dft", "known_error": "Its classing of a given order agreed with a second analysis for all 137 antiferromagnets in our tests, so it is as sure as the calculated order and structure."}, "notes": ["These values belong to the calculated collinear order, which may well not be the real one, and another order would have others.", "The remaining notes are on the crystal's structure and ground state.", "In our tests on oxides, the gap in r²SCAN with a U missed measured ones by 0.5 eV on average, and was about as often too wide as too narrow.", "r²SCAN+U can choose the wrong magnetic order, or give one to a crystal that really has none."], "values": {"is_altermagnet": false, "largest_spin_moment_within_a_sphere_μB": 0.85}, "structure": {"cell": {"a": 9.436, "b": 8.481, "c": 5.037, "beta": 97.37}, "sites": [["Zn", "8f", 0.1846, 0.0947, 0.3048], ["Co", "4e", 0, 0.411, 0.25], ["Co", "4e", 0, 0.7542, 0.25], ["O", "8f", 0.1018, 0.418, 0.6086], ["O", "8f", 0.1023, 0.2671, 0.0946], ["O", "8f", 0.1272, 0.1075, 0.6535]], "relaxed_in": "r²SCAN+U (U = 2.3 eV on Co)", "starting_structure": "a calculated one from the Materials Project"}, "ground_state": {"method": "r²SCAN+U", "program": "dft", "energy_above_hull_meV_per_atom": 164, "magnetic_order": "antiferromagnetic"}, "notes_on_the_results": {"notes": ["In the calculated order, spins are parallel out to 2.88 Å, and opposed in all of the Co1–Co2 pairs at 2.91 Å and in all of the Co1–Co1 pairs at 2.94 Å. An element's sites are numbered as they come in the structure. The real crystal's pattern can be another.", "It isn't an altermagnet, since an inversion takes one spin's atoms to the other's, which makes the two spins' bands the same at every k-point. None of the orders that were searched is one.", "The remaining notes are on the crystal's structure and ground state.", "Another structure of this formula, one from the Materials Project in space group P-1, lies 22 meV per atom below the crystal."]}}